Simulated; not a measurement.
{"formula": "SrRh6Sn3Sb", "space_group": "P-6m2", "property": "orbital make-up of the electronic states", "method": {"name": "r²SCAN, with Löwdin's projections of the states", "program": "our DFT code", "known_error": "In our tests on 61 crystals, our DFT code and VASP agreed within 0.05 eV on a centre and 1 point on a share nine times in ten, but another choice of orbitals often changes a share by 10 to 60% of itself, and typically moves a centre by 0.1 eV, or by 0.3 for an early metal's d and 0.7 for a metal's p."}, "notes": ["Our DFT code projects the states on free atoms' orbitals, made orthogonal by Löwdin's method, and our own script averages over energy, so counts and shares are approximate.", "A shell's centre is the mean energy of the middle 80% of its filled states, over all its element's atoms, and its marks are the means around their 10% and 90% points. Its count includes its share of the bonds, so a formally empty shell has one too.", "Energies are from the Fermi level, and states are counted down to −12 eV, or −17 for Sn 5s, Sn 5p, Sb 5s and Sb 5p. A shell may have gaps between its marks, so its centre is a mean and needn't be a level. Weight in a distant band can pull a mark far out, and the centre too.", "Densities of states are of both spins, and are converged to about 5%, except beside narrow peaks and in dips. Those at the Fermi level are averaged over about 0.1 eV, so beside a steep edge they take in its tail.", "The rest of the states lies in shells that aren't named, such as most elements' outer s, or in no orbital, as between the atoms. Most metals' empty p shells aren't projected on, so their neighbours' counts and shares take in part of that weight.", "The empty d shell of Sr is projected on for the shares, and not for the counts.", "The d shell of Sr is wide enough to take in part of the neighbours' states, so its weight at the Fermi level can be too high.", "These states are calculated without spin–orbit coupling, which would split Sb 5p and Sn 5p."], "structure": {"cell": {"a": 7.587, "c": 4.074}, "sites": [["Sr", "1a", 0, 0, 0], ["Rh", "3j", 0.532, 0.468, 0], ["Rh", "3k", 0.2051, 0.7949, 0.5], ["Sn", "3k", 0.8037, 0.1963, 0.5], ["Sb", "1c", "1/3", "2/3", 0]], "relaxed_in": "r²SCAN", "starting_structure": "a calculated one, made by putting other elements into a structure from the Materials Project or the Crystallography Open Database and relaxing it with the learned potential PET-OMat"}, "values": {"filled_shells": {"Rh 4d": {"electrons_per_atom": 8.5, "centre_eV": -2.26, "lower_mark_eV": -4.4, "upper_mark_eV": -0.9}, "Sn 5s": {"electrons_per_atom": 1.4, "centre_eV": -7.89, "lower_mark_eV": -9.8, "upper_mark_eV": -3.5}, "Sn 5p": {"electrons_per_atom": 2.7, "centre_eV": -3.33, "lower_mark_eV": -6.0, "upper_mark_eV": -1.1}, "Sb 5s": {"electrons_per_atom": 1.5, "centre_eV": -10.77, "lower_mark_eV": -11.3, "upper_mark_eV": -5.5}, "Sb 5p": {"electrons_per_atom": 3.1, "centre_eV": -4.79, "lower_mark_eV": -5.9, "upper_mark_eV": -1.9}}, "states_at_the_fermi_level_per_eV_per_atom": 0.35, "mean_states_per_eV_per_atom_in_ranges_from_the_fermi_level": {"−1.5 to 0 eV": 1.12, "−0.3 to 0 eV": 0.38, "0 to 0.3 eV": 0.32, "0 to 1.5 eV": 0.4}, "shares_at_the_fermi_level_percent": {"Rh 4d": 65, "Sn 5p": 14, "Sr 4d": 6, "Sb 5p": 4, "Sn 5s": 4, "Sb 5s": 2, "the rest": 6}, "states_at_the_fermi_level_per_eV_per_atom_of_its_element": {"Sr 4d": 0.24, "Rh 4d": 0.42, "Sn 5s": 0.046, "Sn 5p": 0.18, "Sb 5s": 0.078, "Sb 5p": 0.15}}, "ground_state": {"method": "r²SCAN", "program": "our DFT code", "energy_above_hull_meV_per_atom": 0, "magnetic_order": "none"}, "notes_on_the_results": {"notes": ["Within 1.5 eV of the Fermi level the density of states, per eV and atom and averaged over about 0.1 eV, is highest (2.27) at the lower end of that range. Within 1.5 eV of the Fermi level it is lowest (0.29) at +1.00 eV."]}, "run_times": {"this_property": ["Our DFT code, r²SCAN single point with density of states, 2 runs (11 atoms, 324 k-points, 1,600-point k-mesh for the density of states): 36 to 51 s each on 16 vCPUs.", "Of these, the runs added for the analysis of the shells (methods run: r²SCAN) used 9.6 vCPU-minutes.", "Of these, the runs added for the analysis of the Fermi level (methods run: r²SCAN) used 14 vCPU-minutes.", "A calculation may also rest on runs that weren't added for it."]}}